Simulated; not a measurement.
{"film": "amorphous Ga–Zn oxide (Ga:Zn = 2:1)", "defect": "an oxygen vacancy", "method": "Plane-wave PAW DFT in VASP 6.6.1, with the potentials In_d, Ga_d_GW, Zn, O and H, at 450 eV, in a periodic amorphous cell of about 72 metal atoms, made self-consistent at the one k-point (¼, ¼, ¼). Each run begins with a rough one in PBEsol, which in a charged cell gives a BRMIX warning, as it starts from neutral atoms. Every run is a single point at a structure that r²SCAN relaxed in our DFT code, in a cell that a learned potential had quenched. A defect's structure is a minimum from a search about one site. It needn't be the lowest there, nor its charge the stable one. The cell has one defect for about 100 O, and a uniform background cancels any charge. Its O are matched to the perfect film's by the least movement, which also names any vacant site, and a distance from the defect is from the nearest of that site and its H. r²SCAN and LAK are meta-GGAs, and HSE06 is a screened hybrid. A quadrupole coupling, as NMR sees it, is C_Q = eQV_zz/h, where V_zz is the largest principal value in size of the electric field gradient at the nucleus, with the atoms at rest and no spin. η is that tensor's asymmetry, from 0 to 1, and near 1 the sign of C_Q means little. Q is 2.85783 for ²H, −25.58 for ¹⁷O, 772 for ¹¹⁵In, 107 for ⁷¹Ga and 122 for ⁶⁷Zn, in mb (Pyykkö, Mol. Phys. 116, 1328, 2018), the last good to 8%. The cores are frozen, so their polarisation is left out. The atoms described are any H, any hydroxyl's O, the nearest metal to any H on metal and, where electrons are trapped, the nearby metal or pair of metals whose spheres gain most s electrons in r²SCAN. Beside an H, those must also match the metals that hold the electrons in our DFT code. If that leaves no O or no metal, the most changed one is added, which is that within 4 Å whose 1s level the defect moves most, up or down. In, Ga and Zn count as bonded to O within 2.65, 2.35 and 2.5 Å, and to H within 2.45, 2.2 and 2.25, and H to O within 1.3.", "film's_making": "The film is modelled by 8 cubic, periodic and stoichiometric cells of 168 atoms, with no surface and no hydrogen of their own. A learned potential cooled each from a melt, at 10 K/ps from 1,900 to 700 K, at no pressure. r²SCAN relaxed the cells to zero pressure, though a cube keeps a shear stress of about 1 GPa, and aged them: it put a vacancy (neutral, and +2) or a proton at each O, or a hydride beside each metal atom, relaxed, undid that and relaxed again, and kept any form that was over 0.04 eV lower with no O–O or metal–metal bond. A wider search can still find lower ones. A sputtered or ALD film isn't made so, and its structure may differ.", "known_errors": "Against PySCF's r²SCAN with all electrons in 11 small molecules, the gradients at In, Ga and Zn were on average 10 to 12% too small with the usual potentials, and 2 to 4% with semicore ones, which free the next s and p shells. With either they were about 4% too small at O, and 3% too large at H. In four cells of amorphous InGaZnO₄, semicore potentials raised In's by 10%, Ga's by 9% and Zn's by 4%. No value here is corrected for that. In five defects' cells with the usual potentials, a cutoff of 600 eV or four k-points moved an element's in r²SCAN by under 1% on average. No larger cell was tried, and no second code has repeated a film.", "lab_check": "Against seven measured couplings of Zn, Ga and O in crystalline oxides and hydroxides, r²SCAN's median miss was 20%, which misses our bar of 15%, LAK's 20% and HSE06's 18%. r²SCAN's were 20 to 26% too small at three Ga, 43% at the one Zn, and up to 17% too large at three O. With semicore potentials, which we tried afterwards, its median miss was 18%. We found none at In or H, or in a film.", "series": "Quadrupole couplings: oxygen vacancies in amorphous Ga–Zn oxide (Ga:Zn = 2:1)", "cell": {"name": "cell 2, site 156", "atoms_with_no_defect": "Ga48 Zn24 O96", "side_Å": 12.77, "film's_density_g/cm³": 5.08}, "charge": "+2", "metals_about_the_vacant_site_in_the_perfect_film": "Ga3", "atoms_within_4_Å_of_the_defect_or_described_below,_by_their_numbers_in_this_cell,_xyz_in_Å": "the vacant site: 0.00 0.00 0.00; O 150: 1.56 -0.15 -0.44; Ga 5: 1.32 -0.53 1.42; O 152: -0.87 -1.89 -0.74; Ga 38: 0.73 -1.42 -1.56; O 139: -0.31 -0.91 2.23; Ga 37: -2.31 -0.69 -0.33; O 79: -0.41 2.16 1.71; O 96: -2.88 0.50 1.00; O 76: 1.23 2.44 -1.53; Zn 56: 0.12 3.13 -0.01; Ga 16: 2.58 1.19 -1.34; O 147: -2.55 0.30 -1.84; O 80: 0.79 -0.53 -3.14; O 125: 2.10 0.86 2.38; O 130: 2.42 -1.95 1.46; Ga 44: -2.09 1.73 2.19; O 131: -1.81 3.00 -0.58; Ga 39: -1.61 -2.22 2.28; O 100: -2.85 -2.22 0.76; Ga 12: 1.12 2.40 2.70; Ga 26: -2.32 2.14 -2.14; O 122: 1.86 -2.93 -1.60; Ga 2: -1.57 -3.63 -0.17", "nuclei": [{"nucleus": "¹⁷O of atom 152", "is": "the most changed O within 4 Å", "neighbours_(and_how_many_O_each_metal_has)": "Ga at 1.85 Å (4 O), Ga at 1.92 Å (4 O), Ga at 1.96 Å (5 O)", "from_the_defect_Å": 2.21, "in_the_perfect_film": "Ga at 1.85 Å (5 O), Ga at 1.94 Å (5 O), Ga at 1.97 Å (5 O)", "moved_from_there_Å": 0.35, "in_the_perfect_film_in_r²SCAN": {"C_Q_MHz": 5.13, "η": 0.55}, "C_Q_MHz": {"r²SCAN": 5.91, "LAK": 5.54, "HSE06": 6.13}, "η": {"r²SCAN": 0.16, "LAK": 0.13, "HSE06": 0.18}}, {"nucleus": "⁷¹Ga of atom 37", "is": "the most changed metal within 4 Å", "neighbours": "O at 1.82, 1.87, 1.92 and 1.96 Å; nearest metal Ga at 3.03 Å", "from_the_defect_Å": 2.44, "in_the_perfect_film": "O at 1.87, 1.92, 1.94, 1.97 and 2.18 Å; nearest metal Ga at 2.94 Å", "moved_from_there_Å": 0.51, "in_the_perfect_film_in_r²SCAN": {"C_Q_MHz": 13.7, "η": 0.94}, "C_Q_MHz": {"r²SCAN": 43.7, "LAK": 43.7, "HSE06": 44.8}, "η": {"r²SCAN": 0.22, "LAK": 0.22, "HSE06": 0.23}}], "other_atoms_within_4_Å": {"columns": "the atom (and its neighbours), its distance from the defect in Å, C_Q in MHz in the perfect film in r²SCAN, the same here in r²SCAN, LAK and HSE06, and η here in r²SCAN", "rows": ["O 150 (Ga3, was Ga2Zn) 1.63 3.84 6.48 6.11 6.68 0.38", "Ga 5 (4 O) 2.01 -14.6 -12.7 -12.6 -13.4 0.95", "Ga 38 (4 O, was 5 O) 2.23 -10.0 -13.7 -13.7 -14.4 0.09", "O 139 (Ga2Zn) 2.43 5.12 -5.74 -5.46 -5.95 0.91", "O 79 (Ga2Zn) 2.78 4.27 4.29 3.92 4.51 0.58", "O 96 (Ga3) 3.09 6.08 6.08 5.76 6.26 0.39", "O 76 (Ga2Zn) 3.13 5.00 4.66 4.35 4.83 0.33", "Zn 56 (5 O) 3.13 -15.4 14.5 14.8 14.5 0.20", "Ga 16 (4 O) 3.14 -14.9 17.3 17.3 17.8 0.33", "O 147 (Ga2Zn) 3.16 5.73 5.94 5.58 6.07 0.79", "O 80 (Ga3) 3.28 4.64 4.75 4.41 4.93 0.60", "O 125 (Ga3) 3.29 6.30 6.22 5.88 6.41 0.28", "O 130 (GaZn2) 3.43 -3.93 -3.48 -3.26 -3.62 0.96", "Ga 44 (4 O) 3.48 16.3 16.8 16.7 17.5 0.41", "O 131 (Ga2Zn) 3.55 6.26 6.03 5.71 6.17 0.68", "Ga 39 (4 O) 3.57 19.0 22.9 23.0 23.7 0.37", "O 100 (Ga4) 3.69 3.41 2.99 2.91 3.05 0.12", "Ga 12 (4 O) 3.78 23.1 -19.6 -19.7 -20.5 0.82", "Ga 26 (4 O) 3.81 11.4 -10.4 -10.5 -11.2 0.71", "O 122 (Ga3) 3.82 5.78 6.26 5.78 6.51 0.20", "Ga 2 (5 O) 3.96 -20.3 -17.6 -17.7 -18.5 0.92"]}, "run_times": ["r²SCAN ground state, with core levels and field gradients, in VASP, 2 runs (167 to 168 atoms): 451 to 725 s each on 16 vCPUs (AMD EPYC, Intel Xeon).", "LAK ground state, with core levels and field gradients, in VASP (167 atoms): 457 s on 16 vCPUs (AMD EPYC).", "HSE06 ground state, with core levels and field gradients, in VASP (167 atoms): 3,021 s on 16 vCPUs (AMD EPYC)."]}